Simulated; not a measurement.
{"formula": "La8Ir5Cu", "space_group": "I-4", "property": "electric field gradients and quadrupole couplings", "method": {"name": "r²SCAN", "program": "dft", "known_error": "These runs use's own PAW data, which differ from the ground state's."}, "notes": ["The gradients are for atoms at rest. Vzz is the tensor's principal value of largest size. A coupling is the size of eQVzz/h, for the isotope's tabulated quadrupole moment Q (Stone, IAEA, INDC(NDS)-0833, 2021). A site's number counts its element's sites in the structure's order.", "Spin–orbit coupling is left out, which can move the gradients at and beside Ir. In our tests it moved some heavy elements' by next to nothing, and Bi's in Bi₂Se₃ by over half."], "caution": "Some of these results are doubtful; see the notes after them.", "structure": {"cell": {"a": 9.071, "c": 8.948}, "sites": [["La", "8g", 0.0559, 0.302, 0.9269], ["La", "8g", 0.0607, 0.1864, 0.3227], ["Ir", "2a", 0, 0, 0], ["Ir", "8g", 0.1341, 0.2458, 0.624], ["Cu", "2c", 0, 0.5, 0.25]], "relaxed_in": "r²SCAN", "starting_structure": "a calculated one from the Alexandria database"}, "values": {"sites": {"La1": {"Vzz_1e21_V_per_m2": -4.39, "asymmetry": 0.74, "isotope": "139La", "quadrupole_coupling_size_MHz": 21.9, "highest_NQR_line_MHz": 4.41}, "La2": {"Vzz_1e21_V_per_m2": -5.48, "asymmetry": 0.34, "isotope": "139La", "quadrupole_coupling_size_MHz": 27.3, "highest_NQR_line_MHz": 5.78}, "Ir1": {"Vzz_1e21_V_per_m2": -27.6, "asymmetry": 0.0, "Vzz_axis": "along c", "isotope": "191Ir", "quadrupole_coupling_size_MHz": 545, "highest_NQR_line_MHz": 272}, "Ir2": {"Vzz_1e21_V_per_m2": -30.1, "asymmetry": 0.21, "Vzz_axis": "at right angles to c", "isotope": "191Ir", "quadrupole_coupling_size_MHz": 593, "highest_NQR_line_MHz": 299}, "Cu": {"Vzz_1e21_V_per_m2": -5.59, "asymmetry": 0.0, "isotope": "63Cu", "quadrupole_coupling_size_MHz": 29.7, "highest_NQR_line_MHz": 14.9}}}, "ground_state": {"method": "r²SCAN", "program": "dft", "energy_above_hull_meV_per_atom": 9, "magnetic_order": "none"}, "notes_on_the_results": {"notes": ["By Löwdin's projections in the DFT code, Ir1's d orbitals hold 8.17 electrons, and dxy + dx²−y² − (dxz + dyz)/2 − dz² is −0.05, with z along the axis of Vzz; Ir2's d orbitals hold 8.16 electrons, and dxy + dx²−y² − (dxz + dyz)/2 − dz² is −0.06, with z along the axis of Vzz. These counts move charge from anions to cations, so they compare only between sites with like neighbours, and to about 0.03 electron. A positive imbalance makes Vzz more positive, but uneven p orbitals, which aren't counted, often outweigh it.", "The gradient at Ir1 and Ir2 is less sure than the known error says.", "At La1, La2 and Cu, a coarser mesh of k-points may change the gradient by up to a quarter, or by 0.04 × 10²¹ V/m² where it is small."]}, "run_times": {"this_property": ["r²SCAN single point with electric field gradients (14 atoms, 500 k-points): 5.3 min on 4 vCPUs (Intel Xeon).", "r²SCAN single point with electric field gradients on a coarser k-mesh as a check (14 atoms, 256 k-points): 2.4 min on 4 vCPUs (Intel Xeon).", "r²SCAN single point (14 atoms, 256 k-points): 55 s on 16 vCPUs (Intel Xeon).", "Together these used 46 vCPU-minutes."]}}